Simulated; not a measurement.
{"formula": "HfMn2Co9", "space_group": "R-3m", "property": "magnetic ground state among collinear orders", "method": {"name": "r²SCAN", "program": "dft", "known_error": "On metals of V to Ni other than oxides and halides in our tests, it told rightly whether a magnet has a net moment or is an antiferromagnet in 82 of 96, made strong magnets' net moments 14% too large on average, and gave moments to 13 of 22 that have no magnetic order. Its competing phases and elements may have used any of our builds. Put on one zero, their energies agreed within 0.13 meV per atom in nine of ten, but about one magnetic run in fifty ended in another state."}, "notes": ["The moments are spins alone, and a site's is that within a sphere whose radius is about 0.4 of its atom's shortest bond.", "A label such as Co1 counts that element's sites, in the structure's order.", "The values with spin–orbit coupling rest on a further run, with no atom moved and the spins started along c. All the others leave it out.", "Moments that are too large can reverse the polarisation's sign, as they do in iron.", "r²SCAN puts the magnetic metals Cr, Fe and Co too low in energy beside many of their compounds, so one that has been made can seem unstable, most of all where that element is among its competing phases.", "In our tests r²SCAN made most magnetic metals' net moments too large, a few by over half. A weak moment can be several times too large, and even a large one may not be real."], "caution": "Some of these results are doubtful; see the notes after them.", "structure": {"cell": {"a": 4.73, "c": 23.141}, "sites": [["Hf", "3a", 0, 0, 0], ["Mn", "6c", 0, 0, 0.1458], ["Co", "3b", 0, 0, 0.5], ["Co", "6c", 0, 0, 0.3345], ["Co", "18h", 0.1637, 0.8363, 0.2478]], "relaxed_in": "r²SCAN", "starting_structure": "a calculated one from the Alexandria database"}, "values": {"magnetic_order": "ferromagnetic", "kind_of_order_is_decided_in_this_method": true, "net_moment_μB_per_formula_unit": 22.34, "magnetisation_T": 1.74, "site_moments_μB": {"Hf": -0.38, "Mn": 3.78, "Co1": 1.99, "Co2": 1.7, "Co3": 1.89}, "spin_polarisation_at_fermi_level_percent": -67, "with_spin_orbit": {"sizes_of_spin_moments_μB": {"Hf": 0.37, "Mn": 3.8, "Co": {"from": 1.72, "to": 1.99}}, "net_spin_moment_μB_per_formula_unit": 22.56}, "without_it_on_the_same_k_points": {"sizes_of_spin_moments_μB": {"Hf": 0.38, "Mn": 3.8, "Co": {"from": 1.72, "to": 1.99}}, "net_spin_moment_μB_per_formula_unit": 22.57}, "list_of_orders": [{"order": "parallel spins", "energy_meV_per_magnetic_atom": 0}, {"order": "spins opposed in none of the Co1–Co3 pairs at 2.34 Å, all of the Co2–Co3 pairs at 2.40 Å, none at 2.41 Å and none of the Co3–Mn pairs at 2.71 Å", "energy_meV_per_magnetic_atom": 70}, {"order": "spins opposed in none of the Co1–Co3 pairs at 2.34 Å, none of the Co2–Co3 pairs at 2.40 Å, all at 2.41 Å and none of the Co3–Mn pairs at 2.71 Å", "energy_meV_per_magnetic_atom": 76}, {"order": "Co opposed to Mn (spins opposed in none of the Co1–Co3 pairs at 2.34 Å, none of the Co2–Co3 pairs at 2.40 Å, none at 2.41 Å and all of the Co3–Mn pairs at 2.71 Å)", "energy_meV_per_magnetic_atom": 156}]}, "ground_state": {"method": "r²SCAN", "program": "dft", "energy_above_hull_meV_per_atom": 72}, "notes_on_the_results": {"notes": ["By their coarse meshes of k-points, the list's energies can be several meV off.", "The polarisation is averaged over about 0.1 eV, and is negative since it favours the minority spin.", "The opposed moments on Hf are too small to count in the order's name, and over 0.5 μB they would make it ferrimagnetic.", "This is the lowest state found from 21 collinear starts. The list's distances and energies, per Mn or Co atom, are from rougher runs with fewer k-points, on the structure relaxed from parallel spins. With the two compared states relaxed and with the full k-points, the best other state lies 62 meV per Mn or Co atom higher. The list leaves out further states, from +169 up."]}}